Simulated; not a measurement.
{"formula": "Ca2N", "space_group": "R-3m", "property": "relaxed structure and ground state", "method": {"name": "LAK", "program": "VASP 6.6.1", "in_general": "The crystal is relaxed with density functional theory in VASP, a plane-wave PAW code, using LAK, a meta-GGA functional, with spin. DFT starts from a learned potential's guess (PET-MAD or PET-OMat) where that lies near the starting structure, and from the starting structure too where the guess goes far. A few collinear magnetic orders are tried wherever a moment survives, and the relaxation keeps the starting symmetry unless such an order lowers it. All this is at 0 K, for perfectly ordered crystals, without zero-point energy, spin–orbit coupling, a Hubbard U or long-range dispersion forces. VASP gives the energies, forces and stresses, and our own optimiser moves the atoms and the cell, with the stress corrected for the finite cutoff."}, "values": {"volume_Å3_per_atom": 24.27, "density_g_per_cm3": 2.15, "formation_energy_eV_per_atom": -0.819, "band_gap_eV": 0.0, "magnetic_order": "none"}, "structure": {"cell": {"a": 3.609, "c": 19.364}, "sites": [["Ca", "6c", 0, 0, 0.269], ["N", "3a", 0, 0, 0]], "relaxed_in": "LAK", "starting_structure": "a measured one from the Crystallography Open Database", "before_relaxation": {"space_group": "R-3m", "cell": {"a": 3.627, "c": 18.972}, "sites": [["Ca", "6c", 0, 0, 0.2663], ["N", "3a", 0, 0, 0]]}}, "measured": ["Measured at 298 K: a = 3.627 Å and c = 18.972 Å (Baker et al., Acta Crystallographica E, 2001; COD 2200084). The relaxed volume is 1.1% larger. In the measured cell, the relaxed fractional coordinates put every atom within 0.06 Å of its measured place."], "notes_on_the_results": {"notes": ["Relaxed Ca₂N: space group R-3m, 3 atoms in the primitive cell, 24.27 Å³ per atom, 2.15 g/cm³", "Neighbours: Ca has 3 N at 2.43 Å [CaN₃, with angles of 96°]. N has 6 Ca at 2.43 Å [NCa₆ octahedron, angles 84 to 96°]. The shortest Ca–Ca distance is 3.25 Å.", "The strongest bonds, judged by their lengths, form layers, and the shortest contact between those is Ca–Ca at 4.48 Å.", "Formation energy: −0.819 eV per atom, from fcc Ca (space group Fm-3m) and N₂ molecules.", "Magnetism: no moments survive from a start with parallel spins. The first, coarse run had moments, which died in the relaxation.", "Band gap (LAK): none, so it is a metal. The density of states at the Fermi level, averaged over about 0.1 eV, is 0.26 per eV per atom."]}, "run_times": {"this_calculation": ["VASP, LAK single point (3 atoms, 64 k-points, spin-polarised, light settings): 30 s on 4 vCPUs (Intel Xeon).", "The learned potential PET-OMat, finite-difference Hessian to precondition DFT's relaxation, 2 runs (3 atoms): 9 s each on 4 vCPUs (AMD EPYC).", "VASP, LAK relaxation (3 atoms, 338 k-points, spin-polarised, 5 steps): 5.6 min on 4 vCPUs (Intel Xeon).", "VASP, LAK relaxation (3 atoms, 1,728 k-points, 3 steps): 5.4 min on 16 vCPUs (AMD EPYC).", "VASP, LAK single point with band energies (3 atoms, 722 k-points, bands at 180 k-points): 2.8 min on 4 vCPUs (Intel Xeon).", "Together these used 2.1 vCPU-hours."]}}